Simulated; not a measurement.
{"formula": "Ni5Pt2", "space_group": "C2/m", "property": "electric field gradients and quadrupole couplings", "method": {"name": "r²SCAN", "program": "our DFT code", "known_error": "These runs use our DFT code's usual PAW data, as the ground state did."}, "notes": ["The gradients are for atoms at rest. Vzz is the tensor's principal value of largest size. A coupling is the size of eQVzz/h, for the isotope's tabulated quadrupole moment Q (Stone, IAEA, INDC(NDS)-0833, 2021). A site's number counts its element's sites in the structure's order.", "Spin–orbit coupling is left out, which can move the gradients at and beside Pt. In our tests it moved some heavy elements' by next to nothing, and Bi's in Bi₂Se₃ by over half.", "We haven't compared a gradient at Pt with measurement, so the known error doesn't cover it.", "The gradients are those of the magnetic state, whose order, uneven filling of the orbitals or slight distortion can give a site a gradient or an asymmetry that the structure's symmetry forbids. Where it makes a site's atoms differ, the largest is given. An NQR line leaves out the hyperfine field of that order, which would split it.", "The remaining notes are on the crystal's structure and ground state.", "r²SCAN can give a metal moments that are too large, or that the real one lacks, and can choose the wrong order."], "caution": "Some of these results are doubtful; see the notes after them.", "values": {"sites": {"Ni1": {"Vzz_1e21_V_per_m2": 2.03, "asymmetry": 0.14, "isotope": "61Ni", "quadrupole_coupling_size_MHz": 7.97, "highest_NQR_line_MHz": 4.0}, "Ni2": {"Vzz_1e21_V_per_m2": 0.61, "asymmetry": 0.65, "isotope": "61Ni", "quadrupole_coupling_size_MHz": 2.4, "highest_NQR_line_MHz": 1.28}, "Ni3": {"Vzz_1e21_V_per_m2": 1.32, "asymmetry": 0.01, "isotope": "61Ni", "quadrupole_coupling_size_MHz": 5.17, "highest_NQR_line_MHz": 2.58}, "Pt": {"Vzz_1e21_V_per_m2": 3.51, "asymmetry": 0.27, "Vzz_axis": "at 37° to its shortest bond (to Ni)"}}}, "structure": {"cell": {"a": 8.062, "b": 3.677, "c": 5.762, "beta": 98.7}, "sites": [["Ni", "2a", 0, 0, 0], ["Ni", "4i", 0.1366, 0, 0.4285], ["Ni", "4i", 0.4279, 0, 0.298], ["Pt", "4i", 0.2893, 0, 0.8452]], "relaxed_in": "r²SCAN", "starting_structure": "a calculated one from the Alexandria database"}, "ground_state": {"method": "r²SCAN", "program": "our DFT code", "energy_above_hull_meV_per_atom": 17, "magnetic_order": "ferromagnetic"}, "notes_on_the_results": {"notes": ["By Löwdin's projections in our DFT code, Pt's d orbitals hold 9.05 electrons, and dxy + dx²−y² − (dxz + dyz)/2 − dz² is −0.02, with z along the axis of Vzz. These counts move charge from anions to cations, so they compare only between sites with like neighbours, and to about 0.03 electron. A positive imbalance makes Vzz more positive, but uneven p orbitals, which aren't counted, often outweigh it.", "The gradient at Pt is what is left of large parts that cancel.", "The gradient at Ni1, Ni2 and Ni3 is less sure than the known error says. In our repeats of gradients over 0.3 × 10²¹ V/m² that passed our other checks, our DFT code's and VASP's sizes differed by over a quarter at 17 of 48 sites of Ni, against 4% of the sites of most other elements.", "At Ni1, Ni2 and Ni3, a coarser mesh of k-points may change the gradient by up to a quarter, or by 0.04 × 10²¹ V/m² where it is small."]}, "run_times": {"this_property": ["Our DFT code, r²SCAN single point with electric field gradients (7 atoms, 4,704 k-points, spin-polarised): 13 min on 16 vCPUs (Intel Xeon).", "Our DFT code, r²SCAN single point with electric field gradients on a coarser k-mesh as a check (7 atoms, 2,304 k-points, spin-polarised): 66 s on 16 vCPUs (Intel Xeon).", "Our DFT code, r²SCAN single point (7 atoms, 1,200 k-points, spin-polarised): 89 s on 16 vCPUs (AMD EPYC).", "Together these used 4.2 vCPU-hours."]}}